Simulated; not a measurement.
{"formula": "SrGa2S4", "space_group": "Fddd", "property": "relaxed structure and ground state", "method": {"name": "rVV10", "program": "VASP 6.6.1", "in_general": "The crystal is relaxed with density functional theory in VASP, a plane-wave PAW code, using rVV10, a nonlocal van der Waals functional, with spin. DFT starts from a learned potential's guess (PET-MAD or PET-OMat) where that lies near the starting structure, and from the starting structure too where the guess goes far. A few collinear magnetic orders are tried wherever a moment survives, and the relaxation keeps the starting symmetry unless such an order lowers it. All this is at 0 K, for perfectly ordered crystals, without zero-point energy, spin–orbit coupling or a Hubbard U. VASP gives the energies, forces and stresses, and our own optimiser moves the atoms and the cell, with the stress corrected for the finite cutoff."}, "values": {"volume_Å3_per_atom": 24.02, "density_g_per_cm3": 3.51, "formation_energy_eV_per_atom": -1.225, "band_gap_eV": 2.6, "least_direct_gap_eV": 2.61, "magnetic_order": "none"}, "structure": {"origin_choice": 2, "cell": {"a": 12.379, "b": 20.745, "c": 20.955}, "sites": [["Sr", "8a", 0.125, 0.125, 0.125], ["Sr", "8b", 0.125, 0.125, 0.625], ["Sr", "16g", 0.125, 0.125, 0.373], ["Ga", "32h", 0.0864, 0.3039, 0.2498], ["Ga", "32h", 0.1239, 0.2626, 0.7505], ["S", "32h", 0.001, 0, 0.9163], ["S", "32h", 0.0012, 0.2504, 0.6667], ["S", "32h", 0.0037, 0.3447, 0.4989], ["S", "32h", 0.0156, 0.0791, 0.7511]], "relaxed_in": "rVV10", "starting_structure": "a calculated one from the Materials Project", "before_relaxation": {"space_group": "Fddd", "origin_choice": 2, "cell": {"a": 12.242, "b": 20.575, "c": 20.993}, "sites": [["Sr", "8a", 0.125, 0.125, 0.125], ["Sr", "8b", 0.125, 0.125, 0.625], ["Sr", "16g", 0.125, 0.125, 0.3733], ["Ga", "32h", 0.0857, 0.3034, 0.2499], ["Ga", "32h", 0.1235, 0.2628, 0.7504], ["S", "32h", 0.001, 0, 0.9179], ["S", "32h", 0.0011, 0.2503, 0.6683], ["S", "32h", 0.0061, 0.3452, 0.499], ["S", "32h", 0.0149, 0.0772, 0.751]]}}, "notes_on_the_results": {"notes": ["Relaxed SrGa₂S₄: space group Fddd, 56 atoms in the primitive cell, 24.02 Å³ per atom, 3.51 g/cm³", "Neighbours: Sr1, Sr2 and Sr3 have 8 S at 3.11 to 3.16 Å. Ga1 and Ga2 have 4 S at 2.28 to 2.34 Å [GaS₄, with angles of 97 to 124°]. S1 and S2 have 2 Ga at 2.33 to 2.34 Å (83° apart) and 2 Sr at 3.12 to 3.16 Å. S3 and S4 have 2 Ga at 2.28 to 2.34 Å (112° apart) and 2 Sr at 3.11 to 3.12 Å. The shortest Ga–Ga distance is 3.09 Å and Sr–Ga 3.88 Å.", "Formation energy: −1.225 eV per atom, from fcc Sr (space group Fm-3m), α-Ga (space group Cmce) and orthorhombic S₈ (space group Fddd).", "Magnetism: no moments survive from a start with parallel spins.", "Band gap (rVV10): 2.60 eV, indirect, from a point near k = (0, 0.76, 0) to a point near k = (0, 0.33, 0). At their nearest, the two edges' k-points lie 0.13 Å⁻¹ apart. The least direct gap is 2.61 eV, at a point near k = (0, 0.44, 0). Here k is in the reciprocal axes of the conventional cell."]}, "run_times": {"this_calculation": ["The learned potential PET-MAD, first guess at the structure, which DFT may not use (56 atoms): 9 s on 4 vCPUs (AMD EPYC).", "VASP, rVV10 single point, 2 runs (56 atoms): 8.1 min (4 k-points, spin-polarised, light settings) and 9.9 min (16 k-points) on 32 vCPUs (AMD EPYC).", "The learned potential PET-OMat, finite-difference Hessian to precondition DFT's relaxation (56 atoms): 12 s on 4 vCPUs (AMD EPYC).", "VASP, rVV10 relaxation (56 atoms, 4 k-points, 4 steps): 12 min on 32 vCPUs (AMD EPYC).", "VASP, rVV10 single point with band energies (56 atoms, 2×2×2 k-mesh, bands at 71 k-points): 45 min on 32 vCPUs (AMD EPYC).", "Together these used 40 vCPU-hours."]}}